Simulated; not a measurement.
{"formula": "Ca5Al2Sb6", "space_group": "Pbam", "property": "point defect", "of": {"defect": "Ca vacancy", "site": ["Ca", "4g", 0.1742, 0.513, 0]}, "method": {"name": "HSE06 supercell at one k-point, with the atoms held where r²SCAN+rVV10 left them after a search in PBEsol, and corrected for its size", "program": "VASP 6.6.1, with our DFT code for the band gap and the permittivities, and pydefect 0.10.1 for the correction"}, "caution": "Some of these results are doubtful; see the notes after them.", "structure": {"cell": {"a": 12.033, "b": 14.018, "c": 4.456}, "sites": [["Ca", "2a", 0, 0, 0], ["Ca", "4g", 0.0922, 0.2477, 0], ["Ca", "4g", 0.1742, 0.513, 0], ["Al", "4h", 0.169, 0.7117, 0.5], ["Sb", "4g", 0.1612, 0.8212, 0], ["Sb", "4h", 0.0241, 0.4002, 0.5], ["Sb", "4h", 0.1562, 0.0939, 0.5]], "relaxed_in": "r²SCAN+rVV10", "starting_structure": "a calculated one from the Materials Project"}, "values": {"host_band_gap_eV": 0.63, "stable_charges": null, "transition_levels": [{"charges": "0/-2", "above_valence_band_eV": null, "below_conduction_band_eV": null}]}, "ground_state": {"method": "r²SCAN+rVV10", "program": "our DFT code", "energy_above_hull_meV_per_atom": 0, "magnetic_order": "none"}, "notes_on_the_results": {"notes": ["Charges from +2 to −2 were calculated, in a supercell of 78 atoms whose images lie 12.0 Å apart. There, at one mean-value k-point, away from Γ, VASP relaxed twelve defect structures with PBEsol, and then, with r²SCAN+rVV10, the best at each charge that the defect held. A relaxation stops, often at its first step in the second functional, once it is predicted to gain under 4 meV more in the first or 8 meV in the second, and that gain is counted. One that runs out of steps may have up to 50 meV left. The size correction (after Kumagai and Oba) uses a static permittivity of 15.3 to 18.9 by axis, from our DFT code's perturbation theory with r²SCAN. That functional gives this crystal a direct gap of only 0.39 eV, so the permittivity is a rough one, from a coarse k-mesh that avoids the points of high symmetry. Of three sites it is on the one that is lowest at a charge of 0, by 0.06 and 0.13 eV in PBEsol. Its other charges were started only there, and on another site its levels may differ.", "VASP then ran HSE06 on two of the defect's structures and on the perfect cell, with the atoms held. Those are the states that were stable in r²SCAN or might become so, and the hybrid hasn't tested any other charge. The valence-band top is the perfect cell's highest level, moved by r²SCAN's step from its k-point to the true top, and the gap of 0.6 eV is HSE06's by our DFT code. These values leave out spin–orbit coupling, which narrows the ground state's gap by 0.06 eV.", "As the Fermi level rises through the gap, the defect's charge seems to go from 0 to −2. (0/−2) isn't settled: at a charge of −1, its hole might trap itself in so polar a crystal, and no distortion that would trap it was calculated. The charge of 0 may not be stable at all, since the state at a charge of −1 may lie lower. No positive state was found to be stable in the gap.", "Counting from the valence-band top, the study from r²SCAN+rVV10's energies, in the same gap, has (0/−1) not settled; (−1/−2) not settled. Not all of that study's levels are settled.", "At a charge of 0, its 7 nearest Sb (at first 3.23 to 3.48 Å away) move about 0.05 Å outwards, its 2 nearest Al (at first 3.57 Å away) move about 0.1 Å inwards, and its 2 nearest Ca (at first 3.85 to 3.92 Å away) move about 0.1 Å inwards. At a charge of −2, its 7 nearest Sb (at first 3.23 to 3.48 Å away) move about 0.05 Å outwards, its 2 nearest Al (at first 3.57 Å away) move about 0.1 Å inwards, and its 2 nearest Ca (at first 3.85 to 3.92 Å away) move about 0.1 Å inwards.", "At a charge of 0 a carrier has a wide orbital, which in so small a cell gains up to 0.06 eV too much by exchange with itself, so it may be bound that much less.", "These further numbers aren't settled. By HSE06's own states, at 0 and −2, (0/−2) lies 0.09 eV above the valence-band top. The energy of so spread a hole depends on the cell. At its one k-point, the perfect crystal's highest filled level lies 0.26 eV below the valence-band top, and the hole gains up to 0.06 eV by exchange with itself.", "The study in r²SCAN has these doubts, which the hybrid hasn't tested. Two or more of the vacancy's holes can bond the anions around it in many ways, and the search began from few of those. In our tests on cations' vacancies a wider one lowered some states by over 1 eV, and changed the stable charges of 25 of 38, mostly by adding a positive one low in the gap. So at the charges that hold that many holes the energy may be too high, and a stable charge or a level may be missing or wrong.", "The remaining notes are on the crystal's structure and ground state.", "The ground state's band edges weren't searched for again with spin–orbit coupling, so its gap with that may be too wide.", "In r²SCAN+rVV10, a gap as narrow as this crystal's is often half the real one, or less."], "on_the_method": {"known_error": "This sort of defect wasn't checked systematically, but donors' levels deeper than 0.1 eV were 0.3 eV from measured ones on average, and anion vacancies' 0.5 eV."}}, "run_times": {"this_property": ["Our DFT code, r²SCAN single point, 2 runs (26 atoms): 22 s (12 k-points) and 56 s (81 k-points) on 4 vCPUs (Intel Xeon).", "Our DFT code, r²SCAN single point with band energies (26 atoms, 40 k-points, bands at 71 k-points): 4 s on one H100 GPU.", "Our DFT code, r²SCAN single point with band energies, 2 runs (26 atoms, 40 k-points): 28 s (bands at 12 k-points) and 73 s (bands at 7 k-points) on 4 vCPUs.", "Our DFT code, HSE06 single point with band energies (26 atoms, 12 k-points, bands at 2 k-points): 4.8 min on 32 vCPUs (Intel Xeon).", "Our DFT code, r²SCAN single point with band energies (26 atoms, 32 k-points, bands at 4 k-points): 11 s on 16 vCPUs (Intel Xeon).", "Our DFT code, r²SCAN DFPT permittivity and Born charges with their ground state (26 atoms, 12 k-points): 5.2 min on 16 vCPUs (AMD EPYC).", "Our DFT code, r²SCAN DFPT Γ-point phonons with their ground state (26 atoms, 12 k-points): 36 min on 16 vCPUs (Intel Xeon).", "pydefect, finite-size charge corrections, 11 runs: 2 to 3 s each on 4 vCPUs, summing to 24 s.", "Its runs, timed or not, include those on the perfect crystal, and the semilocal search for the defect's structures."]}}